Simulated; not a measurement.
{"formula": "CoNi2Zn3", "space_group": "Cmmm", "property": "relaxed structure and formation energy", "method": {"name": "r²SCAN", "program": "dft", "known_error": "On magnetic metals in our tests, it missed measured formation enthalpies by 0.08 eV per atom and volumes by 2% on average. Its competing phases and elements may have used any of our builds. Put on one zero, their energies agreed within 0.13 meV per atom in nine of ten, but about one magnetic run in fifty ended in another state."}, "notes": ["A learned potential took the relaxation's first steps, and DFT finished it. No distortion of lower symmetry was looked for, except any that an order of spins or orbitals brings, so the crystal may be unstable against one.", "The hull is built from a list of measured and predicted phases of these elements, in the same method. Most of those were relaxed by a learned potential and then loosely by DFT, which in a few left the potential's cell as it was.", "In our tests the cohesive energies of 22 transition metals missed by 0.4 eV per atom on average, and a compound carries its elements' errors in proportion.", "The states at the Fermi level are averaged over about 0.1 eV.", "A label such as Ni1 counts that element's sites, in the structure's order.", "The formation energy is relative to ferromagnetic fcc Co (lower in r²SCAN than its usual form), ferromagnetic fcc Ni and hcp Zn.", "Our list of phases has no other structure of this formula, so none was compared.", "r²SCAN puts the magnetic metals Cr, Fe and Co too low in energy beside many of their compounds, so one that has been made can seem unstable, most of all where that element is among its competing phases. In our tests, the formation energies of CoSb, Co₂P, Zr₂Co, HfCo₂, FeGe, FeSi and Cr₃Si lay about 0.1 to 0.2 eV per atom above measured ones, but those of Pt's alloys with Cr or Fe (CrPt₃, FePt, FePt₃ and Fe₃Pt) lay about as far below.", "r²SCAN can give a metal moments that are too large, or that the real one lacks, and can choose the wrong order."], "caution": "Some of these results are doubtful; see the notes after them.", "values": {"formation_energy_eV_per_atom": -0.155, "energy_above_hull_meV_per_atom": 40, "cohesive_energy_eV_per_atom": 3.23, "band_gap_eV": 0.0, "states_at_fermi_level_per_eV_per_atom": 0.32, "unenhanced_sommerfeld_coefficient_mJ_per_K2_per_mol_of_atoms": 0.76, "density_g_per_cm3": 8.76, "volume_Å3_per_atom": 11.76, "magnetic_order": "ferromagnetic", "kind_of_order_is_decided_in_this_method": true, "net_moment_μB_per_formula_unit": 1.43, "dimensions_of_bonding": 3, "is_polar": false, "nearest_neighbours_Å": {"Ni–Zn": 2.47, "Co–Zn": 2.52}, "neighbours": {"Co": "8 Zn (2 at 2.52 and 6 at 2.53 Å), 2 Co at 2.67 Å and 2 Ni at 2.69 Å [cuboctahedron]", "Ni1": "8 Zn (4 at 2.51 and 4 at 2.52 Å) and 4 Co at 2.69 Å [cuboctahedron]", "Ni2": "8 Zn (4 at 2.47 and 4 at 2.49 Å) and 4 Ni at 2.68 Å [cuboctahedron]", "Ni3": "8 Zn (4 at 2.48 and 4 at 2.49 Å) and 4 Ni (2 at 2.68 and 2 at 2.69 Å) [cuboctahedron]", "Zn1": "6 Ni (4 at 2.49 and 2 at 2.51 Å), 2 Co at 2.52 Å and 4 Zn at 2.68 Å [cuboctahedron]", "Zn2": "5 Ni at 2.47 to 2.52 Å, 3 Co at 2.53 Å and 4 Zn (2 at 2.68 and 2 at 2.71 Å) [cuboctahedron]"}, "lowest_mixture_of_other_formulas": [{"formula": "NiZn", "space_group": "P4/mmm", "share_of_atoms": 0.522, "formation_energy_eV_per_atom": -0.254, "structure_is_from": "the Materials Project"}, {"formula": "Ni16Zn53", "space_group": "Cmce", "share_of_atoms": 0.311, "formation_energy_eV_per_atom": -0.201, "structure_is_from": "the Materials Project"}, {"formula": "Co", "share_of_atoms": 0.167}], "energy_above_that_mixture_meV_per_atom": 40}, "structure": {"cell": {"a": 3.794, "b": 11.409, "c": 6.521}, "sites": [["Co", "4i", 0, 0.3324, 0], ["Ni", "2a", 0, 0, 0], ["Ni", "2d", 0, 0, 0.5], ["Ni", "4j", 0, 0.3337, 0.5], ["Zn", "4l", 0, 0.5, 0.2527], ["Zn", "8n", 0, 0.1654, 0.256]], "relaxed_in": "r²SCAN", "before_relaxation": {"source": "a calculated one from the Alexandria database", "space_group": "Cmmm", "cell": {"a": 4.086, "b": 12.259, "c": 5.75}, "sites": [["Co", "4i", 0, 0.3339, 0], ["Ni", "2a", 0, 0, 0], ["Ni", "2d", 0, 0, 0.5], ["Ni", "4j", 0, 0.3341, 0.5], ["Zn", "4l", 0, 0.5, 0.2483], ["Zn", "8n", 0, 0.1674, 0.248]]}}, "notes_on_the_results": {"notes": ["The crystal's relaxation moved far from the starting structure."]}, "run_times": {"relaxation_and_ground_state": ["The learned potential PET-OMat, first guess at the structure, which DFT may not use (12 atoms): 12 s on 4 vCPUs (AMD EPYC).", "r²SCAN single point, 10 runs (12 atoms): from 13 s (216 k-points, light settings) to 41 s (216 k-points, spin-polarised, light settings) on 4 vCPUs (AMD EPYC), summing to 4.8 min.", "r²SCAN single point, 16 runs (spin-polarised): from 12 s (24 atoms, 135 k-points, light settings) to 85 s (48 atoms, 72 k-points, light settings) on 16 vCPUs (AMD EPYC), summing to 7.5 min.", "r²SCAN relaxation, 4 runs (spin-polarised): from 22 s (12 atoms, 300 k-points, 5 steps) to 92 s (24 atoms, 324 k-points, 4 steps) on 16 vCPUs (AMD EPYC), summing to 3.2 min.", "r²SCAN single point with band energies (12 atoms, 648 k-points, bands at 244 k-points, spin-polarised): 40 s on 16 vCPUs (AMD EPYC).", "Together these used 3.4 vCPU-hours."]}}